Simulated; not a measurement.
{"material": "VIr₃ on InAlAs₂(110)", "family": "metallic compounds on III–V and II–VI semiconductors", "design": {"semiconductor": "InAlAs2", "face": "(110)", "contact": "VIr3"}, "name": "VIr₃ on InAlAs₂(110)", "semiconductor": "InAlAs2", "semiconductor_face": "(110)", "contact": "VIr3", "contact_structure": "relaxed from COD 1538096", "contact_space_group": "Pm-3m", "spin": "none, so any magnetic order is left out", "terminating_element": null, "segregated_element": null, "method": "Periodic cells of alternating semiconductor and contact, each with two interfaces and its own orientation of the contact, which takes the strain. The learned potential PET-MAD chose each cell's endings and arrangement. Our DFT code then relaxed all but the semiconductor's middle in r²SCAN (with that build's own PAW datasets, at 570 eV). That build's own runs of the bulk crystals set its energies and levels against tables of the crystals' lattices, energies of formation and HSE06 band edges. Those tables and the comparison with measurements were made beforehand, with older builds of our DFT code. A barrier joins r²SCAN's Fermi level to the bulk's HSE06 band edges through the electrostatic potential in that middle, with spin–orbit coupling in the valence edge. It and the interface energy are means of the cell's two interfaces. The interface energy is against the bulk semiconductor and the strained contact, whose strain energy is the learned potential's, at the chemical potentials given, which are in the middle of any range that is left free, and against the pure element for any added atoms. That with no reservoir has each cell at the potentials that favour it least, of those that the two crystals allow with the difference between the two mixed elements held as given. A relaxation has settled once its forces are under 0.12 eV/Å and the next step promises under 0.03 eV, or once they are under 0.35 eV/Å and two steps have gained under 0.03 eV.", "check_against_measurements": {"summary": "This method failed its comparison with measurements on such contacts. Against 47 published barriers of cleanly laid contacts on III–V crystals, nearly all pure metals and two on an antimony-covered face, it was 0.30 eV off (root mean square), and 0.19 eV too low on average. The difference between two contacts on one crystal was 0.22 eV off, which is worse than the 0.17 eV of predicting none, though the difference between two semiconductors under one metal did beat that. These compounds, the ordered alloys and interface energies are unchecked. So these values are this method's, and aren't known to be a real contact's.", "properties": {}}, "notes": ["with one cell, the barrier is that of the arrangement found, and another search could give a different one", "arsenic's chemical potential is against its layers as r²SCAN relaxed them, which lie much further apart than in grey arsenic", "every interface is clean and at 0 K; the search lets the outer 3 to 4 Å of each crystal mix, which for a reactive metal can take up most or all of the contact, as that may be only 11 Å thick", "the search is short and can miss the lowest arrangement, and the barriers have no image lowering or band bending", "the k-mesh is shifted to leave out the zone's centre, so states at a band's very edge aren't sampled; a negative barrier means that the Fermi level lies in the band, and its size is rough", "VASP supplied the band edges' small steps from the k-mesh to the true extrema, and the spin–orbit shift", "the two mixed elements' chemical potentials differ as the energies of formation of InAs and AlAs do, or as nearly as the contact allows", "InAlAs₂ is an ordered crystal, which stands for the alloy with equal parts"], "electron_barrier_eV": 0.55, "hole_barrier_eV": 0.81, "hse06_band_gap_eV": 1.36, "interface_energy_J_per_m2": 1.12, "interface_energy_with_no_reservoir_J_per_m2": 1.32, "values_are": "means over the cells", "cells_without_a_result": 0, "barrier_standard_error_eV": 0.14, "barrier_standard_error_is": "from the 0.14 eV by which such a contact's cells usually scatter", "chemical_potentials_against_the_elements_eV": {"In": -0.37, "Al": -0.85, "As": -0.37, "V": -1.07, "Ir": -0.36}, "cells": [{"contact_face": "(210)", "contact_strains_percent": [3.3, -2.4], "area_angstrom2": 98.1, "formula": "Al29As53In25Ir69V21", "electron_barrier_eV": 0.55, "hole_barrier_eV": 0.81, "interface_energy_J_per_m2": 1.12, "rough_electron_barriers_at_the_semiconductors_upper_and_lower_faces_from_the_field_in_its_middle_eV": [0.44, 0.65], "k_mesh": [4, 2, 1], "largest_force_eV_per_angstrom": 0.114, "relaxation_settled": true, "thickest_mixed_layer_angstrom": 0.0, "contact_atoms": 90, "contact_atoms_over_3.6_angstrom_from_the_semiconductors": 52, "structure_from_the_learned_potential": {"lattice_angstrom": [[8.311, 0.0, 0.0], [0.0, 11.803, 0.0], [-2.281, -4.928, 39.534]], "species": ["Ir", "Ir", "V", "V", "Ir", "V", "Ir", "Ir", "Ir", "Ir", "Ir", "Ir", "V", "Ir", "V", "V", "Ir", "Ir", "Ir", "Ir", "Ir", "Ir", "Ir", "Ir", "Al", "As", "Al", "Al", "Al", "As", "As", "As", "In", "In", "In", "As", "As", "In", "As", "As", "In", "As", "Al", "Al", "Al", "Al", "As", "As", "As", "As", "As", "As", "As", "In", "In", "In", "In", "Al", "As", "Al", "As", "Al", "As", "Al", "As", "As", "As", "As", "As", "In", "In", "In", "In", "Al", "As", "Al", "As", "Al", "As", "Al", "As", "As", "As", "As", "As", "In", "In", "In", "In", "Al", "As", "Al", "As", "Al", "As", "Al", "As", "As", "As", "As", "As", "In", "In", "In", "In", "As", "Al", "Al", "Al", "As", "As", "Al", "As", "In", "As", "In", "As", "As", "In", "As", "In", "Al", "As", "As", "As", "As", "Al", "Al", "Al", "As", "Al", "Ir", "Ir", "Ir", "Ir", "Ir", "Ir", "Ir", "Ir", "V", "V", "Ir", "V", "Ir", "Ir", "Ir", "Ir", "Ir", "Ir", "V", "V", "Ir", "Ir", "Ir", "V", "Ir", "Ir", "Ir", "Ir", "Ir", "Ir", "V", "V", "V", "Ir", "Ir", "Ir", "Ir", "Ir", "Ir", "Ir", "Ir", "Ir", "V", "V", "V", "Ir", "Ir", "Ir", "Ir", "Ir", "Ir", "Ir", "Ir", "Ir", "V", "V", "V", "Ir", "Ir", "Ir", "Ir", "Ir", "Ir", "Ir", "Ir", "Ir"], "cartesian_positions_angstrom": [[2.932, 11.759, -15.226], [2.927, 3.889, -15.194], [7.096, 9.77, -15.133], [7.069, 1.916, -15.09], [2.93, 7.823, -15.113], [7.095, 5.822, -15.094], [1.265, 1.923, -14.416], [1.295, 9.799, -14.403], [5.486, 7.787, -14.39], [1.278, 5.862, -14.351], [5.446, 11.816, -14.327], [5.417, 3.855, -14.34], [3.725, 5.836, -13.652], [7.872, 3.859, -13.588], [3.736, 1.907, -13.605], [3.749, 9.828, -13.584], [7.904, 11.773, -13.443], [7.954, 7.84, -13.466], [6.149, 9.813, -12.731], [2.283, 11.727, -12.699], [2.168, 3.868, -12.658], [6.207, 5.84, -12.647], [2.314, 8.046, -12.457], [6.086, 1.915, -12.357], [0.413, 9.809, -12.025], [4.78, 7.836, -11.897], [4.669, 3.945, -11.863], [4.663, 11.743, -11.709], [8.245, 4.59, -11.34], [8.089, 0.86, -11.212], [2.143, 1.89, -11.256], [7.791, 7.103, -11.143], [2.483, 5.872, -10.899], [2.284, 8.958, -9.804], [6.104, 2.577, -9.674], [0.059, 10.644, -9.49], [4.275, 10.638, -9.425], [6.293, 8.936, -9.513], [4.144, 4.601, -9.199], [8.162, 4.204, -8.961], [2.145, 2.962, -8.83], [2.06, 7.386, -7.47], [4.219, 11.725, -7.254], [8.27, 11.782, -7.262], [8.3, 5.965, -7.257], [4.153, 6.025, -7.207], [6.2, 1.345, -7.33], [6.245, 7.342, -7.35], [2.107, 1.143, -7.069], [8.311, 10.455, -5.194], [8.311, 4.554, -5.194], [4.156, 10.455, -5.194], [4.156, 4.554, -5.194], [6.233, 8.852, -5.194], [6.233, 2.951, -5.194], [2.078, 8.852, -5.194], [2.078, 2.951, -5.194], [8.311, 0.0, -3.117], [6.233, 7.249, -3.117], [8.311, 5.901, -3.117], [6.233, 1.348, -3.117], [4.156, 0.0, -3.117], [2.078, 7.249, -3.117], [4.156, 5.901, -3.117], [2.078, 1.348, -3.117], [8.311, 10.455, -1.039], [8.311, 4.554, -1.039], [4.156, 10.455, -1.039], [4.156, 4.554, -1.039], [6.233, 8.852, -1.039], [6.233, 2.951, -1.039], [2.078, 8.852, -1.039], [2.078, 2.951, -1.039], [8.311, 0.0, 1.039], [6.233, 7.249, 1.039], [8.311, 5.901, 1.039], [6.233, 1.348, 1.039], [4.156, 0.0, 1.039], [2.078, 7.249, 1.039], [4.156, 5.901, 1.039], [2.078, 1.348, 1.039], [8.311, 10.455, 3.117], [8.311, 4.554, 3.117], [4.156, 10.455, 3.117], [4.156, 4.554, 3.117], [6.233, 8.852, 3.117], [6.233, 2.951, 3.117], [2.078, 8.852, 3.117], [2.078, 2.951, 3.117], [8.311, 0.0, 5.194], [6.233, 7.249, 5.194], [8.311, 5.901, 5.194], [6.233, 1.348, 5.194], [4.156, 0.0, 5.194], [2.078, 7.249, 5.194], [4.156, 5.901, 5.194], [2.078, 1.348, 5.194], [0.049, 10.388, 7.226], [4.1, 10.417, 7.264], [4.155, 4.562, 7.253], [0.003, 4.63, 7.338], [2.054, 3.004, 7.233], [6.258, 3.004, 7.232], [6.222, 8.866, 7.255], [2.082, 8.731, 7.372], [6.25, 1.182, 9.122], [0.098, 11.804, 9.222], [4.07, 11.839, 9.276], [4.166, 5.848, 9.354], [2.063, 1.466, 9.347], [6.204, 7.238, 9.341], [8.297, 5.931, 9.494], [2.12, 7.223, 9.585], [6.161, 9.146, 11.086], [0.121, 10.456, 11.234], [6.22, 2.598, 11.243], [4.219, 4.374, 11.334], [4.14, 10.737, 11.443], [1.881, 3.051, 11.48], [8.016, 4.558, 11.557], [2.258, 8.932, 11.687], [5.574, 4.874, 13.358], [1.478, 6.765, 13.479], [6.623, 1.003, 13.48], [0.731, 1.678, 13.559], [6.382, 8.687, 13.66], [0.256, 10.13, 13.672], [3.836, 10.762, 14.063], [8.102, 4.793, 14.252], [3.727, 2.86, 14.303], [3.882, 6.898, 14.332], [2.306, 8.824, 14.741], [6.246, 6.682, 14.935], [6.185, 2.955, 14.951], [6.326, 10.813, 14.963], [2.384, 4.884, 14.997], [2.375, 0.866, 15.087], [0.552, 2.889, 15.718], [0.56, 6.804, 15.806], [4.768, 8.855, 15.937], [4.808, 0.892, 15.969], [0.644, 10.784, 15.959], [4.705, 4.854, 16.06], [3.11, 10.69, 16.676], [3.018, 6.894, 16.714], [7.223, 8.773, 16.711], [3.008, 2.88, 16.76], [7.202, 4.848, 16.724], [7.238, 0.934, 16.731], [1.418, 8.808, 17.391], [1.407, 4.888, 17.408], [5.555, 6.824, 17.516], [5.586, 10.754, 17.526], [5.562, 2.892, 17.54], [1.405, 0.929, 17.519], [8.056, 10.754, 18.418], [8.104, 2.893, 18.354], [8.069, 6.818, 18.382], [3.92, 0.915, 18.396], [3.881, 4.866, 18.42], [3.924, 8.787, 18.415], [6.457, 0.931, 19.225], [6.446, 4.865, 19.251], [6.454, 8.784, 19.219], [2.267, 10.755, 19.228], [2.268, 2.878, 19.303], [2.263, 6.835, 19.265], [4.764, 10.759, 20.099], [4.773, 2.892, 20.084], [4.766, 6.817, 20.1], [0.607, 0.925, 20.104], [0.614, 4.86, 20.095], [0.608, 8.792, 20.088], [3.116, 0.916, 20.93], [3.107, 4.863, 20.962], [3.113, 8.789, 20.935], [7.262, 10.76, 20.946], [7.266, 2.897, 20.923], [7.261, 6.826, 20.947], [1.461, 10.759, 21.77], [1.431, 2.895, 21.828], [1.45, 6.818, 21.785], [5.608, 0.932, 21.784], [5.603, 4.857, 21.784], [5.603, 8.796, 21.801], [8.081, 0.922, 22.683], [8.094, 4.86, 22.599], [8.082, 8.786, 22.637], [3.955, 10.763, 22.636], [3.949, 2.894, 22.611], [3.943, 6.831, 22.638], [6.469, 10.769, 23.476], [6.459, 2.893, 23.493], [6.43, 6.815, 23.511], [2.307, 0.921, 23.486], [2.314, 4.86, 23.508], [2.299, 8.801, 23.475]]}, "structure_relaxed_in_r2scan": {"lattice_angstrom": [[8.311, 0.0, 0.0], [0.0, 11.803, 0.0], [-2.309, -4.942, 39.565]], "species": ["Ir", "Ir", "V", "V", "Ir", "V", "Ir", "Ir", "Ir", "Ir", "Ir", "Ir", "V", "Ir", "V", "V", "Ir", "Ir", "Ir", "Ir", "Ir", "Ir", "Ir", "Ir", "Al", "As", "Al", "Al", "Al", "As", "As", "As", "In", "In", "In", "As", "As", "In", "As", "As", "In", "As", "Al", "Al", "Al", "Al", "As", "As", "As", "As", "As", "As", "As", "In", "In", "In", "In", "Al", "As", "Al", "As", "Al", "As", "Al", "As", "As", "As", "As", "As", "In", "In", "In", "In", "Al", "As", "Al", "As", "Al", "As", "Al", "As", "As", "As", "As", "As", "In", "In", "In", "In", "Al", "As", "Al", "As", "Al", "As", "Al", "As", "As", "As", "As", "As", "In", "In", "In", "In", "As", "Al", "Al", "Al", "As", "As", "Al", "As", "In", "As", "In", "As", "As", "In", "As", "In", "Al", "As", "As", "As", "As", "Al", "Al", "Al", "As", "Al", "Ir", "Ir", "Ir", "Ir", "Ir", "Ir", "Ir", "Ir", "V", "V", "Ir", "V", "Ir", "Ir", "Ir", "Ir", "Ir", "Ir", "V", "V", "Ir", "Ir", "Ir", "V", "Ir", "Ir", "Ir", "Ir", "Ir", "Ir", "V", "V", "V", "Ir", "Ir", "Ir", "Ir", "Ir", "Ir", "Ir", "Ir", "Ir", "V", "V", "V", "Ir", "Ir", "Ir", "Ir", "Ir", "Ir", "Ir", "Ir", "Ir", "V", "V", "V", "Ir", "Ir", "Ir", "Ir", "Ir", "Ir", "Ir", "Ir", "Ir"], "cartesian_positions_angstrom": [[2.96, 11.766, -15.212], [2.952, 3.898, -15.187], [7.09, 9.788, -15.127], [7.079, 1.936, -15.057], [2.941, 7.83, -15.119], [7.101, 5.814, -15.082], [1.287, 1.921, -14.455], [1.306, 9.808, -14.428], [5.494, 7.788, -14.408], [1.298, 5.87, -14.383], [5.46, 11.786, -14.356], [5.425, 3.853, -14.355], [3.739, 5.839, -13.648], [7.876, 3.866, -13.618], [3.739, 1.894, -13.6], [3.764, 9.861, -13.591], [7.906, 11.779, -13.468], [7.956, 7.84, -13.48], [6.156, 9.79, -12.725], [2.276, 11.712, -12.71], [2.152, 3.845, -12.678], [6.209, 5.85, -12.661], [2.316, 8.046, -12.482], [6.095, 1.914, -12.426], [0.422, 9.817, -12.022], [4.776, 7.843, -11.943], [4.69, 3.964, -11.876], [4.689, 11.705, -11.714], [8.222, 4.53, -11.334], [8.155, 0.861, -11.214], [2.203, 1.876, -11.25], [7.806, 7.02, -11.135], [2.394, 5.866, -10.923], [2.308, 8.954, -9.817], [6.05, 2.526, -9.703], [0.107, 10.626, -9.46], [4.305, 10.626, -9.417], [6.334, 8.939, -9.592], [4.124, 4.623, -9.224], [8.113, 4.143, -8.944], [2.137, 2.974, -8.837], [2.06, 7.379, -7.46], [4.212, 11.721, -7.253], [8.269, 11.8, -7.257], [8.289, 5.952, -7.279], [4.164, 6.032, -7.213], [6.187, 1.342, -7.322], [6.249, 7.364, -7.376], [2.106, 1.156, -7.072], [8.311, 10.455, -5.194], [8.311, 4.554, -5.194], [4.156, 10.455, -5.194], [4.156, 4.554, -5.194], [6.233, 8.852, -5.194], [6.233, 2.951, -5.194], [2.078, 8.852, -5.194], [2.078, 2.951, -5.194], [8.311, 0.0, -3.117], [6.233, 7.249, -3.117], [8.311, 5.901, -3.117], [6.233, 1.348, -3.117], [4.156, 0.0, -3.117], [2.078, 7.249, -3.117], [4.156, 5.901, -3.117], [2.078, 1.348, -3.117], [8.311, 10.455, -1.039], [8.311, 4.554, -1.039], [4.156, 10.455, -1.039], [4.156, 4.554, -1.039], [6.233, 8.852, -1.039], [6.233, 2.951, -1.039], [2.078, 8.852, -1.039], [2.078, 2.951, -1.039], [8.311, 0.0, 1.039], [6.233, 7.249, 1.039], [8.311, 5.901, 1.039], [6.233, 1.348, 1.039], [4.156, 0.0, 1.039], [2.078, 7.249, 1.039], [4.156, 5.901, 1.039], [2.078, 1.348, 1.039], [8.311, 10.455, 3.117], [8.311, 4.554, 3.117], [4.156, 10.455, 3.117], [4.156, 4.554, 3.117], [6.233, 8.852, 3.117], [6.233, 2.951, 3.117], [2.078, 8.852, 3.117], [2.078, 2.951, 3.117], [8.311, 0.0, 5.194], [6.233, 7.249, 5.194], [8.311, 5.901, 5.194], [6.233, 1.348, 5.194], [4.156, 0.0, 5.194], [2.078, 7.249, 5.194], [4.156, 5.901, 5.194], [2.078, 1.348, 5.194], [0.059, 10.405, 7.241], [4.109, 10.438, 7.276], [4.178, 4.544, 7.246], [0.005, 4.587, 7.301], [2.079, 2.977, 7.263], [6.262, 2.968, 7.243], [6.226, 8.888, 7.249], [2.097, 8.76, 7.328], [6.277, 1.157, 9.142], [0.146, 11.807, 9.263], [4.094, 11.816, 9.339], [4.241, 5.84, 9.337], [2.102, 1.482, 9.409], [6.233, 7.301, 9.344], [8.259, 5.898, 9.422], [2.122, 7.118, 9.428], [6.239, 9.118, 11.206], [0.183, 10.463, 11.309], [6.276, 2.624, 11.231], [4.277, 4.398, 11.341], [4.126, 10.617, 11.488], [1.911, 3.174, 11.484], [8.023, 4.621, 11.524], [2.224, 8.815, 11.42], [5.59, 4.879, 13.412], [1.488, 6.894, 13.503], [6.621, 1.017, 13.458], [0.7, 1.805, 13.523], [6.367, 8.747, 13.785], [0.916, 10.78, 13.659], [3.823, 10.766, 14.117], [8.08, 4.825, 14.283], [3.712, 2.851, 14.352], [3.865, 6.862, 14.373], [2.305, 8.826, 14.932], [6.269, 6.714, 14.972], [6.199, 2.946, 14.975], [6.356, 10.819, 14.988], [2.325, 4.887, 15.026], [2.313, 0.84, 15.035], [0.531, 2.883, 15.766], [0.576, 6.801, 15.868], [4.716, 8.85, 15.997], [4.746, 0.878, 15.993], [0.59, 10.744, 16.028], [4.701, 4.84, 16.088], [3.069, 10.717, 16.73], [3.032, 6.861, 16.749], [7.187, 8.777, 16.761], [2.983, 2.897, 16.757], [7.167, 4.839, 16.754], [7.196, 0.933, 16.785], [1.394, 8.795, 17.451], [1.39, 4.875, 17.466], [5.53, 6.809, 17.536], [5.545, 10.766, 17.527], [5.523, 2.878, 17.539], [1.37, 0.884, 17.491], [8.013, 10.753, 18.471], [8.06, 2.888, 18.396], [8.038, 6.828, 18.409], [3.9, 0.913, 18.421], [3.869, 4.854, 18.427], [3.896, 8.782, 18.426], [6.424, 0.92, 19.266], [6.421, 4.85, 19.277], [6.424, 8.776, 19.26], [2.248, 10.755, 19.275], [2.24, 2.877, 19.315], [2.24, 6.816, 19.298], [4.738, 10.757, 20.13], [4.742, 2.877, 20.112], [4.736, 6.809, 20.13], [0.585, 0.915, 20.128], [0.579, 4.855, 20.116], [0.586, 8.785, 20.108], [3.086, 0.923, 20.962], [3.079, 4.846, 20.993], [3.09, 8.778, 20.967], [7.24, 10.739, 20.974], [7.244, 2.888, 20.952], [7.237, 6.82, 20.959], [1.44, 10.747, 21.801], [1.42, 2.89, 21.834], [1.431, 6.806, 21.805], [5.594, 0.92, 21.804], [5.588, 4.848, 21.792], [5.58, 8.784, 21.818], [8.065, 0.911, 22.71], [8.062, 4.849, 22.644], [8.066, 8.787, 22.667], [3.933, 10.748, 22.654], [3.932, 2.887, 22.624], [3.926, 6.814, 22.654], [6.459, 10.761, 23.489], [6.448, 2.893, 23.512], [6.431, 6.814, 23.512], [2.287, 0.913, 23.514], [2.295, 4.847, 23.506], [2.279, 8.789, 23.513]]}}], "notes_on_the_results": {"notes": ["the search could add or remove atoms at the chemical potentials given, as if from a reservoir, and the interface energy includes what that gained; had the two crystals been their only source, with pure elements left over or the alloy's proportions shifted, the same cells would give 1.32 J/m², or less if those elements reacted in turn"]}, "run_times": ["structure search with the learned potential PET-MAD, 2 runs (146 to 197 atoms): 829 to 992 s each on 16 vCPUs (AMD EPYC).", "r²SCAN relaxation of a contact's cell in our DFT code (197 atoms): 1,766 s on 32 vCPUs (Intel Xeon).", "r²SCAN single point of a contact's cell in our DFT code (197 atoms): 150 s on 60 vCPUs (AMD EPYC).", "r²SCAN single point of the bulk semiconductor in our DFT code (4 atoms): 5 s on 16 vCPUs (Intel Xeon).", "r²SCAN single points of the bulk references in our DFT code, 5 runs (1 to 4 atoms): 4 to 13 s each on 8 vCPUs (AMD EPYC, Intel Xeon).", "r²SCAN single points of the bulk references in our DFT code, 2 runs (1 to 2 atoms): 5 to 7 s each on 16 vCPUs (AMD EPYC)."]}